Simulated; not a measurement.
{"formula": "AuSn3Se2", "space_group": "I4/mmm", "property": "Bader charges", "method": {"name": "r²SCAN+rVV10, with Bader's analysis of the density", "program": "our DFT code", "known_error": "In our tests on over 100 crystals, our DFT code's and VASP's mean charges of an element differed by 0.01 e in the median, and by about 0.3 e at most, in perchlorates, where our DFT code's match a calculation with all the electrons."}, "notes": ["Sites are numbered by element in the order of the structure's list, and are given only where an element's atoms differ by 0.05 e or more.", "A Bader charge is not an oxidation state: in a salt it's usually smaller, and in an alloy it also counts how the atoms share the space.", "Our own script averages the atoms' charges, and gives any maximum of the density on a bond between two like atoms of a non-metal or metalloid to those atoms.", "Electrons between the atoms, as in an electride, count as an atom's unless the density has a maximum there.", "The values leave out spin–orbit coupling."], "values": {"mean_charges_e": {"Au": -0.81, "Sn": 0.86, "Se": -0.89}, "charges_of_unlike_sites_e": {"Sn1": 0.73, "Sn2": 0.93}, "mean_basin_volumes_Å3": {"Au": 27.1, "Sn": 21.9, "Se": 27.8}}, "structure": {"cell": {"a": 4.115, "c": 17.504}, "sites": [["Au", "2a", 0, 0, 0], ["Sn", "2b", 0, 0, 0.5], ["Sn", "4e", 0, 0, 0.1592], ["Se", "4e", 0, 0, 0.3268]], "relaxed_in": "r²SCAN+rVV10", "starting_structure": "a calculated one from the Alexandria database"}, "ground_state": {"method": "r²SCAN+rVV10", "program": "our DFT code", "energy_above_hull_meV_per_atom": 44, "magnetic_order": "none"}, "run_times": {"this_property": ["Our DFT code, r²SCAN+rVV10 single point with Bader charges (6 atoms, 576 k-points): 18 s on 4 vCPUs (AMD EPYC)."]}}